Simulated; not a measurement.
{"formula": "CsGeSbTe3", "space_group": "P2_1/m", "property": "spin–orbit splittings at the band edges", "method": {"name": "r²SCAN with spin–orbit coupling", "program": "dft", "known_error": "In our tests on 11 semiconductors with no atom heavier than tellurium, r²SCAN's split-off energies were typically 5% under the measured ones (in Carrier and Wei, arXiv:cond-mat/0403409), while its gaps are usually too narrow, and its spin splittings have had only one test against measurement (Sakano et al., arXiv:1205.3005)."}, "notes": ["The bands, and so the gap, were made self-consistent with spin–orbit coupling, with no atom moved.", "The crystal has an inversion, which with time reversal keeps every level twofold, so no band's spins are split.", "Coordinates of k are in the reciprocal axes of the conventional cell.", "The remaining notes are on the crystal's structure and ground state.", "Without spin–orbit coupling, a narrow gap in r²SCAN+rVV10 of a compound of Sb, Te, Hg or Tl can be too wide as well as too narrow."], "structure": {"cell": {"a": 9.611, "b": 4.256, "c": 12.07, "beta": 112.88}, "sites": [["Cs", "2e", 0.05, 0.25, 0.2839], ["Ge", "2e", 0.433, 0.25, 0.5488], ["Sb", "2e", 0.5259, 0.25, 0.156], ["Te", "2e", 0.291, 0.25, 0.9079], ["Te", "2e", 0.6507, 0.25, 0.7706], ["Te", "2e", 0.7489, 0.25, 0.4255]], "relaxed_in": "r²SCAN+rVV10", "starting_structure": "a calculated one from the Alexandria database"}, "values": {"r²SCAN_gap_without_the_coupling_eV": 0.77, "r²SCAN_gap_with_the_coupling_eV": 0.68, "valence_top_at": "near k = (0, 0.17, 0.5)", "conduction_bottom_at": "zone-boundary point k = (0, 0, 0.5)", "valence_spin_splitting_meV": 0, "valence_spin_splitting_coefficient_α_eV_Å": 0, "conduction_spin_splitting_meV": 0, "conduction_spin_splitting_coefficient_α_eV_Å": 0}, "ground_state": {"method": "r²SCAN+rVV10", "program": "dft", "energy_above_hull_meV_per_atom": 18, "magnetic_order": "none"}, "notes_on_the_results": {"notes": ["Without the coupling, neither edge is a threefold level that lies clear of the other bands, so no split-off energy is given."]}, "run_times": {"this_property": ["r²SCAN single point, 2 runs (12 atoms): 15 s (18 k-points) and 42 s (96 k-points) on 4 vCPUs (Intel Xeon).", "r²SCAN single point with band energies, 3 runs (12 atoms, 60 k-points): from 15 s (bands at 58 k-points) to 19 s (bands at 116 k-points) on 16 vCPUs (Intel Xeon), summing to 50 s.", "r²SCAN+SOC single point with band energies (12 atoms, 40 k-points, with a search for the band edges over many further k-points): 33 s on 16 vCPUs (Intel Xeon).", "Together these used 26 vCPU-minutes."]}}